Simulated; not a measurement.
{"formula": "CH3O3PSn", "space_group": "P2_1/c", "property": "lattice thermal conductivity", "of": {"temperature_K": 300}, "method": {"name": "the phonons' Boltzmann equation with three-phonon, four-phonon and isotope scattering, and wave-like tunnelling between branches, on forces from r²SCAN+rVV10", "program": "The DFT code, phono3py 4.13 and FourPhonon 1.3, with our own scripts for the force constants", "known_error": "In our tests near 300 K, some in PBEsol, crystals that were too anharmonic for this method or had imaginary modes came out at 0.3 to 4 times the measured value."}, "notes": ["Wavevectors q are in the reciprocal axes of the conventional cell.", "The values leave out spin–orbit coupling.", "The remaining notes are on the crystal's structure and ground state.", "The gap in r²SCAN+rVV10 is typically 20 to 30% too narrow, by our tests."], "caution": "Some of these results are doubtful; see the notes after them.", "structure": {"cell": {"a": 4.56, "b": 15.077, "c": 6.539, "beta": 100.24}, "sites": [["Sn", "4e", 0.0681, 0.1617, 0.2743], ["H", "4e", 0.2978, 0.5372, 0.6154], ["H", "4e", 0.366, 0.0276, 0.7013], ["H", "4e", 0.3891, 0.1047, 0.9106], ["C", "4e", 0.4882, 0.5738, 0.6996], ["P", "4e", 0.3633, 0.6581, 0.8548], ["O", "4e", 0.151, 0.7176, 0.7063], ["O", "4e", 0.2125, 0.6123, 0.0179], ["O", "4e", 0.3613, 0.212, 0.5409]], "relaxed_in": "r²SCAN+rVV10", "starting_structure": "a measured one from the Crystallography Open Database"}, "values": {"conductivity_W_per_m_K": null}, "ground_state": {"method": "r²SCAN+rVV10", "program": "dft", "energy_above_hull_meV_per_atom": 0, "magnetic_order": "none"}, "notes_on_the_results": {"notes": ["The conductivity isn't settled, since the calculation gives its phonons a mean width of 22.8% of their frequencies, counting none as over 100%, which is too wide for the method, whose limit is 8%. That width may be the method's error, since the crystal has stiff bonds, with phonons up to 3117 cm⁻¹, and where such bonds swing, as in a molecular ion, this method can overstate four-phonon scattering. Without four-phonon scattering, whose calculated rates are unsure once they are so high, the mean width would be 2.4%. The fitted force constants give no imaginary phonon.", "Much of the heat would pass by tunnelling between modes, which this method overestimates in a crystal of weakly bound layers, chains or molecules. The solution itself came to 2.12 W/(m K), as a mean over directions. That and the figures below may be far off, and count as no values. In our tests, crystals that were too anharmonic mostly came out at 0.4 to 0.9 times their measured conductivities, but CuI at 4 times. The force constants were fitted to the forces in 70 randomly displaced supercells, with Born charges found by perturbation theory with r²SCAN.", "By direction, the solution came to 2.82 W/(m K) along a, 1.30 along b and 2.07 along c, and its principal values are 1.30, 1.94 and 3.11. The lowest lies along b. The lowest isn't settled, since much of it is tunnelling between modes, which this method overestimates across weakly bound layers or chains.", "The heat capacity is 1.80 MJ/(m³ K). In displacements as large as classical thermal motion's, the cubic forces are 15% of the harmonic ones. The strongest bonds set that figure, which says little of a loosely held atom. Over all the modes, most of which carry little heat, the phonons' widths are on average 22.8% of their frequencies, and would be 2.4% without four-phonon scattering. Four-phonon collisions make 34% of the scattering of those that carry the heat.", "Half of the heat is carried by phonons below 38 cm⁻¹, and nine tenths below 78, in a spectrum that reaches 3117 and whose widest gap runs from 1442 to 3017. Half is carried by free paths of over 15 nm, in modes that hold 0.61% of the heat capacity. Half is carried by phonons that are faster than 2.2 km/s, and half by those that live longer than 7.1 ps. These medians follow whichever modes still carry the heat, so more scattering can raise them.", "By frequency, 52% of the heat is carried below 40 cm⁻¹, and from there, in steps of 20 cm⁻¹, the shares are 29, 9, 4, 1 and 0%, with 5% above 140. By branch, counted from the lowest at each wavevector, the first 6 carry 11, 16, 12, 13, 20 and 11%, and the other 102 together 18%.", "These are the 8 modes with the largest shares of the heat on this mesh of 135 wavevectors, each with its number of equivalent wavevectors, its frequency, speed and lifetime, and their joint share: branch 5 at q = (1/9, 1/3, 0), ×4, 38 cm⁻¹, 3.8 km/s, 12 ps, 8.5%; branch 3 at q = (0, 0, 1/5), ×2, 34 cm⁻¹, 3.3 km/s, 12 ps, 5.0%; branch 4 at q = (1/9, 0, 0), ×2, 36 cm⁻¹, 4.2 km/s, 10 ps, 5.0%; branch 5 at q = (1/9, 1/3, −1/5), ×4, 43 cm⁻¹, 2.8 km/s, 8.9 ps, 3.6%; branch 5 at q = (0, 1/3, 1/5), ×4, 38 cm⁻¹, 2.9 km/s, 7.1 ps, 3.3%; branch 6 at q = (1/9, 1/3, 0), ×4, 41 cm⁻¹, 2.9 km/s, 10 ps, 3.1%; branch 5 at q = (1/9, 0, −1/5), ×2, 41 cm⁻¹, 2.9 km/s, 11 ps, 2.9%; branch 2 at q = (1/9, 1/3, 0), ×4, 25 cm⁻¹, 2.3 km/s, 11 ps, 2.8%. The modes nearest Γ also stand for the longer waves that the mesh misses, so their shares, and those of the lowest frequencies, depend on the mesh. The four-phonon rates are sampled at random, so the lifetime and share of a mode that is scattered mostly that way can be far off.", "It would be 31% higher without four-phonon scattering, the same with one isotope of each element, and the same by relaxation times, which treat every collision as resisting the flow. Tunnelling between modes gives 59% of it, or 1.2 W/(m K), which is left out of the shares of the heat above. Our own correction for the longest sound waves, which phono3py's mesh samples poorly, gives 8% of the conductivity. In grains of 100 nm, whose walls scatter every phonon, it is 1.96 W/(m K), or 92% as much. That includes 1.2 W/(m K) of tunnelling, which was calculated again with the walls' scattering added to the modes' widths. Of the heat in those grains, tunnelling aside, half is carried below 40 cm⁻¹ and nine tenths below 84, and the lowest three branches carry 39%. Tunnelling isn't calculated again for the mean values without four-phonon scattering and with one isotope of each element, but is held at 1.2 W/(m K).", "By the fitted force constants, the lowest optical mode at Γ is 21 cm⁻¹, moving the atoms mostly along a, with 57% of its kinetic energy on Sn, 22% on O and 14% on P; and the lowest mode of the waves that double the cell, at q = (0, 1/2, 0), is 14 cm⁻¹, with 57% of its kinetic energy on Sn, 23% on O and 14% on P. Under 40 cm⁻¹ the fit can be off by tens of cm⁻¹, and can hide a weak instability. A mode can be low because its atoms are heavy, so these shares needn't show which atom is held most loosely.", "At 300 K its phonons are strongly damped. Heat then also shifts their frequencies, which is left out, and can change the value by a third or more. The widths and the four-phonon share may be too high, and the conductivity too low, since the crystal has stiff bonds, with phonons up to 3117 cm⁻¹, and where such bonds swing, as in a molecular ion, this method can overstate four-phonon scattering. Hydrogen's zero-point motion is large, and its effect on the force constants is left out. In our test, r²SCAN gave LiH 1.5 times its measured conductivity, and NaH 3 times a pressed pellet's.", "In its harmonic spectrum, by frozen waves, a mode at Γ or on the zone's boundary is too soft, beside the calculation's noise, to be sure of its frequency or that it's real."]}, "run_times": {"this_property": ["Drawing of randomly displaced supercells: 4 s on 4 vCPUs (AMD EPYC).", "r²SCAN+rVV10 single point, 74 runs: from 5 s (108 atoms, 2 k-points) to 38 s (180 atoms, 6 k-points) on 16 vCPUs, summing to 17 min.", "r²SCAN DFPT permittivity and Born charges with their ground state (36 atoms, 20 k-points, further k-points of its own for the field's response): 17 s on 16 vCPUs (AMD EPYC).", "phono3py and FourPhonon, phonon Boltzmann transport with three-phonon scattering and randomly sampled four-phonon processes, after a fit of force constants to given forces (36 atoms, 135 three-phonon q-points): 10 min on 16 vCPUs (AMD EPYC).", "Together these used 7.3 vCPU-hours."]}}